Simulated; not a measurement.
{"formula": "MnP2O7", "space_group": "P-1", "property": "phonon spectrum", "method": {"name": "harmonic phonons by finite displacements in r²SCAN+U", "program": "The DFT code for the forces and phonopy 4.13 for the dynamical matrices, with our own scripts for the force constants, their interpolation and the sums", "known_error": "In our tests of r²SCAN on magnetic insulators, mostly with a U, the highest optical frequency at Γ, without any longitudinal shift, was typically 1% from the measured one and at worst 35% (17 crystals), and the entropy, which lacks the spins' part, up to 22% too low (4). Those tests had phonopy's usual interpolation, and not this one, which hasn't been tested against measurement. It's least sure for the softest sound waves, which it can make too stiff or too soft, and so for the displacements, above all in layers, chains or molecules."}, "notes": ["The force constants are from frozen waves at 8 distinct wavevectors, on a superlattice that is at least 9 Å across.", "The LO–TO splitting is from Born charges and ε∞ found by perturbation theory with PBEsol+U, on the crystal as relaxed in PBEsol+U, with a U of 3.9 eV on Mn, so the longitudinal modes and the highest frequency are less sure than the rest.", "On a superlattice under 10 Å across the displacements may be off by 5% or more, since it has few of the long waves on which they rest.", "The sums over the modes are given whether or not the crystal survives to each temperature, and leave out anharmonicity, thermal expansion and the spins' part.", "An instability between the calculated wavevectors could be missed, as could a weak one to a uniform strain.", "The Debye temperature is that of a Debye spectrum with the same mean frequency, and can lie far from the usual one, which rests on the sound waves.", "Wavevectors q are in the reciprocal axes of the conventional cell.", "The remaining notes are on the crystal's structure and ground state.", "In our tests on oxides, the gap in r²SCAN with a U missed measured ones by 0.5 eV on average, and was about as often too wide as too narrow.", "r²SCAN+U can choose the wrong magnetic order, or give one to a crystal that really has none."], "structure": {"cell": {"a": 4.684, "b": 6.744, "c": 7.778, "alpha": 91.31, "beta": 92.82, "gamma": 105.45}, "sites": [["Mn", "1a", 0, 0, 0], ["Mn", "1h", 0.5, 0.5, 0.5], ["P", "2i", 0.0229, 0.6378, 0.2616], ["P", "2i", 0.3886, 0.7544, 0.8109], ["O", "2i", 0.1231, 0.8289, 0.1579], ["O", "2i", 0.1452, 0.3331, 0.5816], ["O", "2i", 0.1929, 0.534, 0.864], ["O", "2i", 0.2045, 0.9081, 0.8236], ["O", "2i", 0.2954, 0.5626, 0.3047], ["O", "2i", 0.3448, 0.2093, 0.0618], ["O", "2i", 0.4548, 0.7344, 0.622]], "relaxed_in": "r²SCAN+U (U = 1.7 eV on Mn)", "starting_structure": "a calculated one from the Materials Project"}, "values": {"has_imaginary_modes": false, "highest_frequency_cm-1": 1229, "optical_frequencies_at_gamma_cm-1": [95, 101, 118, 151, 183, 214, 214, 225, 235, 242, 258, 272, 282, 286, 313, 314, 317, 327, 352, 367, 398, 404, 405, 406, 431, 434, 452, 452, 476, 479, 495, 514, 521, 538, 558, 569, 585, 608, 608, 621, 644, 766, 787, 919, 939, 1006, 1026, 1029, 1038, 1043, 1060, 1062, 1078, 1086, 1092, 1110, 1218], "frequencies_at_zone_boundary_cm-1": {"q = (0, 1/2, 1/2)": [53, 82, 93, 98, 111, 137, 157, 175, 193, 212, 216, 234, 239, 249, 270, 274, 290, 304, 316, 326, 337, 344, 357, 377, 397, 408, 411, 430, 443, 453, 453, 485, 489, 512, 515, 523, 535, 567, 570, 591, 602, 605, 624, 667, 757, 783, 918, 965, 1009, 1026, 1036, 1038, 1057, 1066, 1066, 1077, 1096, 1107, 1185, 1210], "q = (0, 0, 1/2)": [76, 78, 92, 102, 103, 123, 146, 151, 159, 218, 223, 239, 257, 263, 271, 274, 290, 305, 311, 333, 345, 346, 358, 382, 401, 417, 423, 427, 446, 446, 468, 484, 486, 499, 521, 536, 538, 542, 571, 601, 614, 614, 628, 634, 777, 784, 929, 931, 1021, 1030, 1032, 1039, 1061, 1064, 1068, 1083, 1096, 1105, 1209, 1212], "q = (0, 1/2, 0)": [83, 84, 99, 111, 127, 136, 145, 177, 202, 211, 217, 229, 244, 246, 255, 271, 290, 298, 317, 329, 330, 342, 351, 364, 416, 418, 424, 434, 442, 443, 460, 483, 498, 511, 521, 527, 538, 548, 570, 594, 609, 611, 644, 655, 757, 784, 929, 949, 1017, 1027, 1035, 1043, 1056, 1056, 1077, 1081, 1101, 1107, 1191, 1207], "q = (1/2, 1/2, 1/2)": [93, 114, 115, 137, 163, 180, 189, 200, 205, 213, 230, 232, 236, 260, 270, 276, 286, 286, 302, 305, 333, 345, 350, 368, 387, 387, 421, 431, 441, 442, 446, 480, 483, 502, 511, 519, 536, 569, 584, 590, 617, 621, 639, 641, 774, 777, 926, 927, 1010, 1029, 1032, 1035, 1045, 1064, 1067, 1070, 1088, 1110, 1208, 1228], "q = (1/2, 0, 0)": [102, 104, 125, 140, 168, 172, 189, 190, 198, 214, 235, 236, 256, 268, 272, 274, 286, 298, 304, 305, 331, 342, 353, 354, 372, 384, 415, 421, 430, 437, 450, 484, 489, 501, 516, 536, 559, 573, 587, 592, 609, 619, 636, 638, 762, 780, 923, 932, 1011, 1030, 1038, 1042, 1052, 1060, 1066, 1070, 1081, 1116, 1211, 1225], "q = (1/2, 0, 1/2)": [105, 107, 122, 132, 140, 177, 189, 194, 208, 217, 225, 250, 250, 262, 266, 280, 280, 300, 306, 319, 334, 340, 349, 354, 375, 400, 404, 418, 435, 443, 452, 476, 484, 494, 525, 527, 550, 580, 583, 596, 600, 607, 637, 645, 771, 773, 917, 942, 1008, 1027, 1032, 1040, 1047, 1057, 1067, 1081, 1099, 1100, 1209, 1225], "q = (1/2, 1/2, 0)": [107, 131, 141, 146, 148, 169, 175, 184, 195, 204, 217, 217, 248, 261, 268, 281, 287, 296, 306, 327, 329, 346, 363, 368, 377, 402, 421, 426, 440, 442, 463, 467, 479, 480, 513, 529, 534, 571, 574, 595, 604, 610, 642, 647, 762, 788, 921, 934, 1012, 1030, 1031, 1032, 1051, 1062, 1064, 1066, 1100, 1102, 1211, 1229]}, "dispersion_cm-1": {"(ζ, 0, 0)": {"ζ = 0": [0, 0, 0, 95, 101, 118, 151, 183, 215, 215, 225, 235, 243, 259, 272, 283, 286, 313, 315, 318, 330, 352, 389, 398, 405, 406, 406, 431, 440, 452, 476, 479, 486, 495, 521, 521, 538, 561, 569, 585, 608, 609, 621, 650, 767, 787, 933, 939, 1011, 1029, 1035, 1042, 1050, 1062, 1078, 1086, 1089, 1110, 1197, 1218], "ζ = 1/4*": [69, 78, 119, 124, 135, 151, 156, 174, 190, 217, 227, 240, 248, 264, 275, 286, 296, 297, 304, 324, 337, 345, 364, 369, 386, 404, 412, 432, 437, 442, 455, 473, 493, 499, 520, 533, 535, 558, 591, 600, 614, 618, 622, 640, 766, 781, 931, 933, 1012, 1026, 1035, 1040, 1052, 1062, 1075, 1076, 1089, 1114, 1206, 1216], "ζ = 1/2": [102, 104, 125, 140, 168, 172, 189, 190, 198, 214, 235, 236, 256, 268, 272, 274, 286, 298, 304, 305, 331, 342, 353, 354, 372, 384, 415, 421, 430, 437, 450, 484, 489, 501, 516, 536, 559, 573, 587, 592, 609, 619, 636, 638, 762, 780, 923, 932, 1011, 1030, 1038, 1042, 1052, 1060, 1066, 1070, 1081, 1116, 1211, 1225]}, "(0, ζ, 0)": {"ζ = 0": [0, 0, 0, 95, 101, 118, 152, 184, 215, 215, 225, 235, 242, 258, 273, 284, 286, 313, 315, 317, 340, 352, 376, 398, 405, 405, 407, 431, 434, 452, 454, 479, 493, 495, 516, 521, 539, 565, 569, 585, 608, 609, 621, 665, 767, 787, 939, 945, 1016, 1026, 1029, 1042, 1056, 1062, 1078, 1086, 1088, 1110, 1167, 1218], "ζ = 1/4*": [48, 64, 77, 97, 107, 128, 150, 191, 202, 213, 224, 231, 236, 255, 269, 277, 289, 307, 311, 324, 331, 351, 368, 371, 410, 412, 417, 435, 439, 448, 458, 483, 498, 506, 516, 524, 532, 553, 569, 599, 604, 617, 623, 662, 762, 785, 934, 947, 1017, 1027, 1033, 1042, 1056, 1059, 1077, 1080, 1098, 1108, 1178, 1214], "ζ = 1/2": [83, 84, 99, 111, 127, 136, 145, 177, 202, 211, 217, 229, 244, 246, 255, 271, 290, 298, 317, 329, 330, 342, 351, 364, 416, 418, 424, 434, 442, 443, 460, 483, 498, 511, 521, 527, 538, 548, 570, 594, 609, 611, 644, 655, 757, 784, 929, 949, 1017, 1027, 1035, 1043, 1056, 1056, 1077, 1081, 1101, 1107, 1191, 1207]}, "(0, 0, ζ)": {"ζ = 0": [0, 0, 0, 95, 101, 118, 151, 184, 215, 215, 225, 235, 242, 258, 274, 285, 286, 313, 316, 318, 328, 352, 367, 398, 404, 405, 416, 431, 440, 452, 462, 479, 485, 495, 521, 535, 542, 558, 569, 585, 608, 610, 625, 646, 772, 787, 923, 939, 1021, 1028, 1029, 1042, 1059, 1062, 1078, 1084, 1086, 1110, 1183, 1218], "ζ = 1/4*": [43, 56, 66, 96, 103, 122, 137, 174, 192, 217, 225, 235, 252, 261, 268, 282, 290, 304, 315, 327, 333, 355, 361, 389, 399, 415, 419, 433, 438, 451, 464, 482, 484, 498, 520, 535, 542, 546, 570, 597, 608, 613, 625, 642, 774, 786, 925, 937, 1022, 1025, 1036, 1038, 1061, 1062, 1072, 1085, 1091, 1107, 1193, 1218], "ζ = 1/2": [76, 78, 92, 102, 103, 123, 146, 151, 159, 218, 223, 239, 257, 263, 271, 274, 290, 305, 311, 333, 345, 346, 358, 382, 401, 417, 423, 427, 446, 446, 468, 484, 486, 499, 521, 536, 538, 542, 571, 601, 614, 614, 628, 634, 777, 784, 929, 931, 1021, 1030, 1032, 1039, 1061, 1064, 1068, 1083, 1096, 1105, 1209, 1212]}}, "density_of_states": {"bin_width_cm-1": 100, "percent_of_modes": [3, 12, 15, 13, 14, 10, 7, 3, 0, 3, 15, 3, 2]}, "mean_frequency_cm-1": 538, "mean_frequency_by_element_cm-1": {"Mn": 351, "P": 631, "O": 538}, "debye_temperature_of_the_mean_frequency_K": 1031, "widest_gap_cm-1": 127, "branch_groups": [{"branches": 44, "range_cm-1": [0, 667], "kinetic_energy_percent": {"O": 70, "P": 16, "Mn": 13}}, {"branches": 2, "range_cm-1": [756, 790], "kinetic_energy_percent": {"O": 51, "P": 47}}, {"branches": 2, "range_cm-1": [917, 965], "kinetic_energy_percent": {"O": 79, "P": 21}}, {"branches": 10, "range_cm-1": [1006, 1121], "kinetic_energy_percent": {"O": 73, "P": 27}}, {"branches": 2, "range_cm-1": [1162, 1229], "kinetic_energy_percent": {"O": 62, "P": 38}}], "zero_point_energy_meV_per_atom": 100.0, "vibrational_free_energy_meV_per_atom": {"50 K": 100, "100 K": 99, "200 K": 94, "298 K": 83, "600 K": 20, "1000 K": -114}, "vibrational_entropy_J_per_K_mol_atoms": {"50 K": 0.6, "100 K": 2.6, "200 K": 8.0, "298 K": 13.3, "600 K": 26.2, "1000 K": 37.6}, "isochoric_heat_capacity_J_per_K_mol_atoms": {"50 K": 1.5, "100 K": 4.9, "200 K": 11.1, "298 K": 15.2, "600 K": 21.1, "1000 K": 23.4}, "isochoric_specific_heat_at_298_K_J_per_g_K": 0.666, "mean_on_site_force_constant_N_per_m": {"Mn": 494, "P": 957, "O": 375}, "rms_displacement_along_one_axis_at_298_K_Å": {"Mn": 0.06, "P": 0.064, "O": 0.088}, "rms_displacement_along_one_axis_at_0_K_Å": {"Mn": 0.035, "P": 0.039, "O": 0.056}, "rms_displacement_by_axis_at_298_K_Å": {"Mn": {"a": 0.057, "b": 0.061, "c": 0.06}, "P": {"a": 0.061, "b": 0.065, "c": 0.065}, "O": {"a": 0.089, "b": 0.089, "c": 0.084}}}, "ground_state": {"method": "r²SCAN+U", "program": "dft", "energy_above_hull_meV_per_atom": 0, "magnetic_order": "antiferromagnetic", "kind_of_order_is_decided_in_this_method": false}, "notes_on_the_results": {"notes": ["For the interpolation, each force constant, apart from the dipoles' part, which is summed by Ewald's method, is shared among its pair's periodic images, with weights that fall as the seventh power of their distance, and the shares are then adjusted to meet Born and Huang's conditions of rotational invariance and zero stress. That leaves the modes at the superlattice's own wavevectors as they were calculated.", "The optical frequencies at Γ are without the shift of the longitudinal modes, which takes none above the highest.", "The zone's boundary is listed only where a wave doubles the cell. The softest mode there has 52% of its kinetic energy on O, 31% on Mn and 17% on P.", "The forces are those of its calculated antiferromagnetic order at 0 K.", "The dispersion's lines are in the reciprocal axes of the conventional cell, and run from Γ up to the wave that doubles the primitive cell. A point with * is interpolated, which is least sure for the lowest branches, and can make a real mode imaginary, or an imaginary one real. At ζ = 0 the longitudinal modes have their shift for that direction. On a superlattice under 10 Å across, a low mode with * can be off by half or more, as one was in our test of HfVGe."]}, "run_times": {"this_property": ["r²SCAN+U single point, 286 runs (spin-polarised): from 15 s (40 atoms, 48 k-points) to 89 s (80 atoms, 24 k-points) on 16 vCPUs (AMD EPYC), summing to 3.4 h.", "PBEsol+U single point, 2 runs (40 atoms, spin-polarised): 12 s (20 k-points) and 39 s (90 k-points) on 16 vCPUs (AMD EPYC).", "PBEsol+U relaxation (40 atoms, 20 k-points, spin-polarised, 7 steps): 22 s on 16 vCPUs (AMD EPYC).", "PBEsol+U single point with band energies, 2 runs (40 atoms, 90 k-points, spin-polarised): 42 s (bands at 37 k-points) and 61 s (bands at 76 k-points) on 16 vCPUs (AMD EPYC).", "PBEsol+U DFPT permittivity and Born charges with their ground state (40 atoms, 40 k-points, further k-points of its own for the field's response, spin-polarised): 3.6 min on 16 vCPUs (AMD EPYC).", "phonopy, phonon spectrum and thermal properties from given force constants (20 atoms): 8 s on 4 vCPUs (AMD EPYC).", "phonopy, phonon spectrum and thermal properties from given force constants (20 atoms): 59 s on 1 vCPU (Intel Xeon).", "phonopy, phonon density of states from given force constants (20 atoms): 20 s on 1 vCPU (Intel Xeon).", "phonopy, phonon dispersion from given force constants (20 atoms): 1 s on 1 vCPU (Intel Xeon).", "Together these used 55 vCPU-hours."]}}